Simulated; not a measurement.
{"formula": "SrBi2Al2O7", "space_group": "R32", "property": "lattice thermal conductivity", "of": {"temperature_K": 600}, "method": {"name": "the phonons' Boltzmann equation with three-phonon, four-phonon and isotope scattering, and wave-like tunnelling between branches, on forces from r²SCAN", "program": "The DFT code, phono3py 4.13 and FourPhonon 1.3, with our own scripts for the force constants", "known_error": "In our tests near 300 K, some in PBEsol, crystals that were too anharmonic for this method or had imaginary modes came out at 0.3 to 4 times the measured value."}, "notes": ["The crystal is taken as perfectly ordered, and any mixing of its elements on one kind of site, as in a solid solution, would usually lower the conductivity, and greatly if their masses differ widely.", "An element's sites are numbered in the order in which the structure lists them.", "Wavevectors q are in the reciprocal axes of the conventional cell.", "The vibrations are calculated without spin–orbit coupling, which can shift them with such heavy atoms.", "The remaining notes are on the crystal's structure and ground state.", "With spin–orbit coupling a gap in r²SCAN is usually too narrow, so it needn't be nearer the real one than the gap without."], "caution": "Some of these results are doubtful; see the notes after them.", "structure": {"cell": {"a": 5.433, "c": 23.368}, "sites": [["Sr", "3a", 0, 0, 0], ["Bi", "6c", 0, 0, 0.2178], ["Al", "6c", 0, 0, 0.4254], ["O", "3b", 0, 0, 0.5], ["O", "18f", 0.0094, 0.3777, 0.0681]], "relaxed_in": "r²SCAN", "starting_structure": "a calculated one from the Open Quantum Materials Database"}, "values": {"conductivity_W_per_m_K": null}, "ground_state": {"method": "r²SCAN", "program": "dft", "energy_above_hull_meV_per_atom": 63, "magnetic_order": "none"}, "notes_on_the_results": {"notes": ["The conductivity isn't settled, since the calculation gives its phonons a mean width of 8.3% of their frequencies, which is too wide for the method, whose limit is 8%. That width may be the method's error, since the crystal has stiff bonds, with phonons up to 949 cm⁻¹, and where such bonds swing, as in a molecular ion, this method can overstate four-phonon scattering. Without four-phonon scattering, whose calculated rates are unsure once they are so high, the mean width would be 4.0%. The fitted force constants give no imaginary phonon.", "The solution itself came to 0.84 W/(m K), as a mean over directions. That and the figures below may be far off, and count as no values. In our tests, crystals that were too anharmonic mostly came out at 0.4 to 0.9 times their measured conductivities, but CuI at 4 times. The force constants were fitted to the forces in 118 randomly displaced supercells, with Born charges found by perturbation theory with r²SCAN.", "By direction, the solution came to 0.80 W/(m K) in the plane of a and b, and 0.92 along c.", "The heat capacity is 2.29 MJ/(m³ K). In displacements as large as classical thermal motion's, the cubic forces are 23% of the harmonic ones. The strongest bonds set that figure, which says little of a loosely held atom. Over all the modes, most of which carry little heat, the phonons' widths are on average 8.3% of their frequencies, and would be 4.0% without four-phonon scattering. Four-phonon collisions make 46% of the scattering of those that carry the heat.", "Half of the heat is carried by phonons below 56 cm⁻¹, and nine tenths below 564, in a spectrum that reaches 949 and whose widest gap runs from 802 to 919. Half is carried by free paths of over 1.6 nm, in modes that hold 3.3% of the heat capacity. Half is carried by phonons that are faster than 1.7 km/s, and half by those that live longer than 1.1 ps. These medians follow whichever modes still carry the heat, so more scattering can raise them.", "By frequency, in steps of 100 cm⁻¹ from zero, the shares of the heat are 68, 10, 7, 2, 0, 7 and 2%, with 4% above 700. By branch, counted from the lowest at each wavevector, the first 6 carry 12, 21, 15, 6, 8 and 4%, and the other 30 together 34%.", "These are the 8 modes with the largest shares of the heat on this mesh of 729 wavevectors, each with its number of equivalent wavevectors, its frequency, speed and lifetime, and their joint share: branch 3 at q = (1/9, 0, 0), ×6, 34 cm⁻¹, 4.0 km/s, 3.9 ps, 4.8%; branch 2 at q = (0, 1/9, 1/3), ×6, 21 cm⁻¹, 2.5 km/s, 8.2 ps, 3.1%; branch 2 at q = (0, 0, 1/3), ×2, 10 cm⁻¹, 1.8 km/s, 57 ps, 2.6%; branch 2 at q = (1/9, 0, 0), ×6, 17 cm⁻¹, 2.2 km/s, 6.9 ps, 2.5%; branch 2 at q = (0, 1/9, 2/3), ×6, 30 cm⁻¹, 2.4 km/s, 5.9 ps, 1.6%; branch 3 at q = (0, 1/9, 1/3), ×6, 34 cm⁻¹, 3.4 km/s, 2.1 ps, 1.6%; branch 3 at q = (1/9, 0, 1/3), ×6, 35 cm⁻¹, 2.9 km/s, 2.6 ps, 1.4%; branch 1 at q = (1/9, 0, 0), ×6, 14 cm⁻¹, 1.9 km/s, 4.6 ps, 1.3%. The modes nearest Γ also stand for the longer waves that the mesh misses, so their shares, and those of the lowest frequencies, depend on the mesh. The four-phonon rates are sampled at random, so the lifetime and share of a mode that is scattered mostly that way can be far off.", "It would be 66% higher without four-phonon scattering, the same with one isotope of each element, and 1% lower by relaxation times, which treat every collision as resisting the flow. Tunnelling between modes gives 45% of it, or 0.38 W/(m K), which is left out of the shares of the heat above. Our own correction for the longest sound waves, which phono3py's mesh samples poorly, gives 5% of the conductivity. In grains of 100 nm, whose walls scatter every phonon, it is 0.81 W/(m K), or 96% as much. That includes 0.38 W/(m K) of tunnelling, which was calculated again with the walls' scattering added to the modes' widths. Of the heat in those grains, tunnelling aside, half is carried below 59 cm⁻¹ and nine tenths below 569, and the lowest three branches carry 46%. With tunnelling, the conductivity within such a grain is 0.78 W/(m K) along a, 0.78 along b and 0.88 along c. Tunnelling isn't calculated again for the mean values without four-phonon scattering and with one isotope of each element, but is held at 0.38 W/(m K).", "By the fitted force constants, the lowest optical mode at Γ is 35 cm⁻¹, moving the atoms mostly perpendicular to c, with 47% of its kinetic energy on Bi and 45% on O (33% on O2 and 11% on O1); and the lowest mode of the waves that double the cell, at q = (0, 0, 3/2), is 27 cm⁻¹, moving the atoms mostly perpendicular to c, with 72% of its kinetic energy on Bi and 16% on O (16% on O2). Under 40 cm⁻¹ the fit can be off by tens of cm⁻¹, and can hide a weak instability. A mode can be low because its atoms are heavy, so these shares needn't show which atom is held most loosely.", "At 600 K its phonons are strongly damped. Heat then also shifts their frequencies, which is left out, and can change the value by a third or more. The widths and the four-phonon share may be too high, and the conductivity too low, since the crystal has stiff bonds, with phonons up to 949 cm⁻¹, and where such bonds swing, as in a molecular ion, this method can overstate four-phonon scattering.", "A separate calculation of its harmonic spectrum, by frozen waves, found no imaginary mode at its own wavevectors.", "The remaining notes are on the crystal's structure and ground state.", "Without spin–orbit coupling, a wide gap in r²SCAN of an oxide of Bi is typically within about 10% of the measured edge of absorption."]}, "run_times": {"this_property": ["Drawing of randomly displaced supercells: 1 s on 4 vCPUs (Intel Xeon).", "r²SCAN single point, 62 runs: from 11 s (36 atoms, 6 k-points) to 50 s (36 atoms, 12 k-points) on 4 vCPUs, summing to 21 min.", "r²SCAN single point, 60 runs: from 7 s (60 atoms, 6 k-points) to 16 s (60 atoms, 2×2×2 k-mesh) on 16 vCPUs (AMD EPYC), summing to 9.8 min.", "r²SCAN DFPT permittivity and Born charges with their ground state (12 atoms, 49 k-points, further k-points of its own for the field's response): 11 s on 16 vCPUs (AMD EPYC).", "phono3py and FourPhonon, phonon Boltzmann transport with three-phonon scattering and randomly sampled four-phonon processes, after a fit of force constants to given forces (12 atoms, 729 three-phonon q-points): 3.7 min on 16 vCPUs (AMD EPYC).", "Together these used 5.1 vCPU-hours."]}}